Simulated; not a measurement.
{"formula": "AgZnPO4", "space_group": "P2_1/c", "property": "point defect", "of": {"defect": "O vacancy", "site": ["O", "4e", 0.3509, 0.671, 0.1155]}, "method": {"name": "r²SCAN supercell at one k-point, searched from several starting structures in PBEsol, corrected for its size, and set against HSE06's band edges", "program": "VASP 6.6.1, with our DFT code for the band edges and the permittivity, and pydefect 0.10.1 for the correction", "known_error": "Seven anion vacancies' levels were 0.6 eV from measured ones on average; formation energies were 0.5 eV off for Schottky and Frenkel pairs, nearly all in halides, and a like calculation of neutral oxygen vacancies was 0.8 eV off."}, "notes": ["O₂ is taken as no richer than at 1000 K and 1 bar, and all else is at 0 K.", "The remaining notes are on the crystal's structure and ground state.", "r²SCAN puts Cu's and Ag's filled d levels too high, so such a compound's gap is typically 0.8 to 1.5 eV too narrow, and can close."], "caution": "Some of these results are doubtful; see the notes after them.", "structure": {"cell": {"a": 5.119, "b": 10.447, "c": 8.871, "beta": 124.08}, "sites": [["Ag", "4e", 0.1705, 0.1058, 0.4843], ["Zn", "4e", 0.3429, 0.6579, 0.5262], ["P", "4e", 0.3853, 0.1059, 0.2066], ["O", "4e", 0.0709, 0.1221, 0.1905], ["O", "4e", 0.3509, 0.671, 0.1155], ["O", "4e", 0.351, 0.1645, 0.0377], ["O", "4e", 0.4771, 0.5371, 0.7237]], "relaxed_in": "r²SCAN", "starting_structure": "a measured one from the Crystallography Open Database"}, "values": {"host_band_gap_eV": 3.59, "stable_charges": [2, 0], "further_charges_may_be_stable": true, "transition_levels": [{"charges": "+2/0", "above_valence_band_eV": 1.39, "below_conduction_band_eV": 2.2}], "formation_energy_with_fermi_level_at_valence_band_top_eV": {"+2": 0.13, "0": 2.91}, "formation_energy_with_fermi_level_in_mid_gap_eV": 2.91, "growth_for_these_energies": {"favours_the_defect": "most", "chemical_potentials_from_elements_at_0_K_eV": {"O": -1.17}, "in_equilibrium_with": ["elemental Ag", "solid Zn₂P₂O₇ from the Materials Project"]}, "opposite_growth": {"chemical_potentials_from_elements_at_0_K_eV": {"O": -1.1}, "in_equilibrium_with": ["O₂ gas at 1000 K and 1 bar"], "adds_to_formation_energy_eV": 0.07}}, "ground_state": {"method": "r²SCAN", "program": "our DFT code", "energy_above_hull_meV_per_atom": 0, "magnetic_order": "none"}, "notes_on_the_results": {"notes": ["Charges from +2 to 0 were calculated, in a supercell of 112 atoms whose images lie 12.5 Å apart. There, at one mean-value k-point, away from Γ, VASP relaxed about twelve defect structures with PBEsol, and then, with r²SCAN, the best at each charge that the defect held. A relaxation stops, often at its first step in the second functional, once it is predicted to gain under 4 meV more in the first or 8 meV in the second, and that gain is counted. One that runs out of steps may have up to 50 meV left. The size correction (after Kumagai and Oba) uses a static permittivity of 5.9 to 7.4 by axis. Of three sites it is on the one that is lowest at a charge of +2, by 0.15 and 0.25 eV in PBEsol. Its other charges were started only there, and on another site its levels may differ. Of the four sites that O has, only three were calculated.", "Aligned by the mean electrostatic potential, HSE06's valence-band top lies 0.90 eV below r²SCAN's, and its conduction-band bottom 0.47 eV above r²SCAN's, whose gap is 2.22 eV with the supercell's settings. Unless it is said below, a deep level stays put while those edges move, so its depth changes by that edge's shift.", "The level (+2/0) takes more than one electron at once (negative U), and there the charge +1 lies 0.55 eV higher with its electron self-trapped (and its self-interaction taken out).", "At a charge of +2, one O atom nearby moves 1.1 Å towards the site, and then has 2 P at 1.66 Å, while one other O atom moves 1.0 Å. At a charge of 0, one Ag atom nearby moves 1.2 Å towards the site, and then has 2 O at 2.31 to 2.46 Å, 1 P at 2.38 Å and 1 Zn at 2.53 Å.", "No run was made at a negative charge, since the search stops where PBEsol shows no level of the defect's own for more electrons, so such a state isn't ruled out.", "Where this defect's charge is +2 or +1, an atom has left its site, or a carrier lies some way off, so the defect has no clear centre. The size correction's point charge is then put at whichever of several places, among the defect's parts, makes the correction largest. One point charge describes so extended a defect only roughly, so those energies and their levels are less sure.", "These further numbers aren't settled. The distortion that traps the electron costs 1.59 eV, so that its light would peak at 0.35 eV.", "With the Fermi level at the valence-band top, the formation energy is 2.07 eV at a charge of +1. By these runs that charge is never stable.", "Only the nearest neighbours are listed, so longer bonds may be left out. HSE06 often makes so wide a gap too narrow, by a few tenths of an eV or, in the widest, by over 2 eV, so levels may lie further from one edge or both than is given, and one just inside the true gap may be missed. The edges' error also passes into the formation energies of charged states, and of those with a shallow or localised carrier.", "At +2 the search also started with the cation that has lost its O bonded to another anion nearby. The sites were compared without such starts, which only the reported one had. A lower form that none of the starts leads to isn't ruled out.", "The remaining notes are on the crystal's structure and ground state.", "An estimate puts this formula's other structure higher. It rests on a stored DFT result in our DFT code's r²SCAN+rVV10, shifted by a fit to the scale of our DFT code's r²SCAN. Only the shift depends on a structure that a learned potential relaxed."]}, "run_times": {"this_property": ["Our DFT code, r²SCAN single point (28 atoms, 36 k-points): 16 s on 4 vCPUs (Intel Xeon Platinum 8488C).", "Our DFT code, HSE06 single point with band energies (28 atoms, 45 k-points, bands at 3 k-points): 7.2 min on 16 vCPUs (Intel Xeon).", "Our DFT code, r²SCAN single point with band energies (28 atoms, 72 k-points, bands at 4 k-points): 6 s on 16 vCPUs (AMD EPYC).", "Our DFT code, r²SCAN DFPT Γ-point phonons, permittivity and Born charges with their ground state (28 atoms, 54 k-points, further k-points of its own for the field's response): 3.5 min on 16 vCPUs (AMD EPYC).", "pydefect, finite-size charge corrections, 16 runs: 2 to 8 s each on 4 vCPUs, summing to 56 s.", "Its runs, timed or not, include those on the perfect crystal, and any on an element, but not those behind its hull of competing phases."]}}